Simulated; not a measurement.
{"formula": "Ti2CoSi2", "space_group": "C2/m", "property": "magnetic moments under pressure", "method": {"name": "r²SCAN, from cells of slightly less and more volume with the shape and atoms relaxed, at 0 K", "program": "dft", "known_error": "In our tests of r²SCAN on three strongly magnetic metals, the net moment's fall with pressure was within 12% of the measured one in two of them, but three times too small in YFe₂, and in 29 crystals whose d ln m/d ln V was 1 or more, another meta-GGA found no magnetic order in half, and typically differed by a factor of two in the rest."}, "notes": ["The remaining notes are on the crystal's structure and ground state.", "r²SCAN puts the magnetic metals Cr, Fe and Co too low in energy beside many of their compounds, so one that has been made can seem unstable, most of all where that element is among its competing phases.", "r²SCAN can give a metal moments that are too large, or that the real one lacks, and can choose the wrong order."], "structure": {"cell": {"a": 9.369, "b": 3.753, "c": 8.889, "beta": 118.12}, "sites": [["Ti", "4i", 0.0007, 0, 0.173], ["Ti", "4i", 0.1825, 0, 0.5978], ["Co", "4i", 0.2792, 0, 0.1285], ["Si", "4i", 0.3567, 0, 0.9228], ["Si", "4i", 0.4792, 0, 0.6228]], "relaxed_in": "r²SCAN", "starting_structure": "a calculated one from the Alexandria database"}, "values": {"log_moment_slope_with_log_volume": 4.33, "hydrostatic_bulk_modulus_GPa": 166}, "ground_state": {"method": "r²SCAN", "program": "dft", "energy_above_hull_meV_per_atom": 23, "magnetic_order": "antiferromagnetic"}, "notes_on_the_results": {"notes": ["With 2% less and more volume (steps of 0.02 in ln V), and the shape and atoms relaxed, in the same magnetic order, the pressure changes by +3.47 and −3.19 GPa, which is a bulk modulus of 166 GPa. Each 1% of volume changes a by 0.30%, b by 0.37% and c by 0.35%, and the angles too.", "The integral of the spin density's size, which is 0.22 μB per atom, changes by −8.92% when squeezed and by +8.38% when stretched, so d ln m/d ln V is 4.33."]}, "run_times": {"this_property": ["r²SCAN relaxation in a fixed cell, 7 runs (20 atoms, 336 k-points, spin-polarised): from 51 s (2 steps) to 1.8 min (4 steps) on 16 vCPUs (AMD EPYC), summing to 9.2 min."]}}